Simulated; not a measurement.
{"formula": "C4H6HgN8", "space_group": "I4_1/a", "property": "Bader charges", "method": {"name": "r²SCAN+rVV10, with Bader's analysis of the density", "program": "our DFT code", "known_error": "In our tests on over 100 crystals, our DFT code's and VASP's mean charges of an element differed by 0.01 e in the median, and by about 0.3 e at most, in perchlorates, where our DFT code's match a calculation with all the electrons."}, "notes": ["Sites are numbered by element in the order of the structure's list, and are given only where an element's atoms differ by 0.05 e or more.", "A Bader charge is not an oxidation state: in a salt it's usually smaller, and in an alloy it also counts how the atoms share the space.", "Our own script averages the atoms' charges, and gives any maximum of the density on a bond between two like atoms of a non-metal or metalloid to those atoms.", "The values leave out spin–orbit coupling.", "The remaining notes are on the crystal's structure and ground state.", "The gap in r²SCAN+rVV10 is typically 20 to 30% too narrow, by our tests."], "caution": "The crystal's structure or ground state is in some doubt; see the notes after the results.", "values": {"mean_charges_e": {"Hg": 1.02, "C": 0.55, "N": -0.45, "H": 0.07}, "charges_of_unlike_sites_e": {"C1": 1.08, "C2": 0.01, "N1": -0.78, "N2": -0.8, "N3": -0.1, "N4": -0.12}, "mean_basin_volumes_Å3": {"Hg": 23.6, "C": 8.3, "N": 13.4, "H": 6.5}}, "structure": {"origin_choice": 2, "cell": {"a": 11.576, "c": 12.127}, "sites": [["Hg", "4a", 0, 0.25, 0.125], ["Hg", "4b", 0, 0.25, 0.625], ["C", "16f", 0.015, 0.0126, 0.2748], ["C", "16f", 0.1019, 0.0557, 0.3536], ["N", "16f", 0.0291, 0.4282, 0.1907], ["N", "16f", 0.0318, 0.0927, 0.7268], ["N", "16f", 0.1028, -0.0016, 0.8633], ["N", "16f", 0.1046, 0.0971, 0.8139], ["H", "16f", 0.1095, 0.1491, 0.3457], ["H", "16f", 0.0772, 0.0343, 0.4379], ["H", "16f", 0.1865, 0.0177, 0.3372]], "relaxed_in": "r²SCAN+rVV10", "starting_structure": "a measured one from the Crystallography Open Database"}, "ground_state": {"method": "r²SCAN+rVV10", "program": "our DFT code", "energy_above_hull_meV_per_atom": 317, "magnetic_order": "none"}, "notes_on_the_results": {"notes": ["The remaining notes are on the crystal's structure and ground state.", "Its cell's c ends 8% shorter than in the measured structure from which it began, which is beyond the usual error."]}, "run_times": {"this_property": ["Our DFT code, r²SCAN+rVV10 single point with Bader charges (76 atoms, 4×4×4 k-mesh): 41 s on 16 vCPUs (AMD EPYC)."]}}